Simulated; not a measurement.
{"formula": "TlBaNpS4", "space_group": "I4mm", "property": "magnetic ordering temperature, exchange couplings and magnons", "method": {"name": "r²SCAN linear response, with a classical Monte Carlo", "program": "The DFT code and UppASD 6.0.2", "known_error": "Our tests had too few crystals with such spins to give its error."}, "notes": ["These values belong to the calculated collinear order, which may well not be the real one, and another order would have others.", "The spins are turned slightly, with all the electrons free to relax, and the energy is mapped on E = −Σ J e·e over pairs of unit vectors, so a positive J favours parallel spins.", "The response is on a k-mesh of 80 points, with 152 empty bands and a smearing of 0.05 eV.", "The Curie–Weiss temperature is much rougher than an ordering temperature, and can have the wrong sign where couplings compete.", "With the same couplings, quantum spins S would have mean-field and Curie–Weiss temperatures (S + 1)/S times as large as these classical ones.", "An element's sites are numbered as they come in the structure.", "The remaining notes are on the crystal's structure and ground state.", "A partly filled 5f shell has several states in r²SCAN, and a calculation can end in one that is up to 0.1 eV per atom above the lowest, with another gap and another ranking of the magnetic orders.", "The ground state's moments on neptunium are the spins alone, without the orbital moments that spin–orbit coupling brings. The real moments on neptunium, and their order, may be quite different, or they may vanish.", "r²SCAN puts the filled 5f levels of neptunium too high and the empty ones too low, so the real gap may be much wider than r²SCAN's.", "The ground state's two gaps alone don't show whether spin–orbit coupling has inverted the bands.", "With spin–orbit coupling a gap in r²SCAN+rVV10 is usually too narrow, unless the bands are inverted, so it needn't be nearer the real one than the gap without.", "r²SCAN+rVV10 can choose the wrong magnetic order, or give one to a crystal that really has none."], "caution": "Some of these results are doubtful; see the notes after them.", "values": {"neel_temperature_K": null}, "structure": {"cell": {"a": 5.187, "c": 15.464}, "sites": [["Tl", "2a", 0, 0, 0], ["Ba", "2a", 0, 0, 0.2785], ["Np", "2a", 0, 0, 0.639], ["S", "2a", 0, 0, 0.4782], ["S", "2a", 0, 0, 0.8037], ["S", "4b", 0, 0.5, 0.1473]], "relaxed_in": "r²SCAN+rVV10", "starting_structure": "a calculated one from the Alexandria database"}, "ground_state": {"method": "r²SCAN+rVV10", "program": "dft", "energy_above_hull_meV_per_atom": 151, "magnetic_order": "antiferromagnetic", "kind_of_order_is_decided_in_this_method": false}, "notes_on_the_results": {"notes": ["Because of the f moments of Np, none of the figures below is given as a value.", "In this calculation it is an insulator. Its spins are Np 2.00 μB, with what they induce around them. The moments on S1 (0.14 μB) and S2 (0.13 μB) count as induced, and not as spins. Spin–orbit coupling is left out, and the functional describes the f moments of Np badly, so what follows may be far from the truth.", "The chief couplings in meV, each with the first atom's number of such neighbours and how their spins lie: Np–Np +1.37 (2 at 5.19 Å, parallel), +0.88 (2 at 5.19 Å, opposed), +0.02 (4 at 7.33 Å, opposed), +0.25 (4 at 8.56 Å, opposed), +0.15 (4 at 8.56 Å, parallel).", "All of one atom's couplings add up to: Np +0.47 meV. In such a sum each counts as positive where it favours this order. The model fades them out between 7 and 14 Å, and each sum is of the faded ones, though the chief couplings are given whole. Pairs that the crystal's symmetry relates have different couplings in this order, which no Heisenberg model on a rigid lattice would give. One cause may be that the order strains the cell, so that the pairs' lengths differ from those listed by up to 0.02 Å. The couplings are therefore averaged, and then add up to: Np −0.15 meV. In the model, parallel spins lie 3.1 meV per spin below this order, with the structure held.", "Cooled in UppASD, the model ends in another collinear order, 3.1 meV per spin below this order. In that state the Np–Np pairs at 5.19 Å that are opposed in this order have a mean cosine of +1.00, and the Np–Np pairs at 8.56 Å that are opposed in this order have a mean cosine of +1.00. That is for the averaged couplings. With those that were calculated, a small turn lowers this order's energy markedly, so a canted state or another order may lie lower.", "In a classical Monte Carlo (UppASD) the cooled state orders at 17 K, against 23 K in mean field. That state isn't the collinear order that was calculated. Couplings from small turns may not hold so far from the calculated order, so they suggest only that turning some spins would lower it. The Curie–Weiss temperature is +23 K for these classical spins.", "In our tests this response put near neighbours' couplings up to about 4 meV too far in favour of the order that it started from. With couplings as weak as these, that can decide whether the order is stable, and raise its temperature and its magnons' energies and speeds.", "The remaining notes are on the crystal's structure and ground state.", "The magnetic order is undecided, since the states that were compared may fill their orbitals differently.", "In its magnetic order, a distortion strains the crystal by up to 0.5% and shifts atoms by up to 0.03 Å, which is averaged out in the structure that is given."]}, "run_times": {"this_property": ["r²SCAN single point (14 atoms, 36 k-points, spin-polarised, light settings): 63 s on 4 vCPUs (Intel Xeon).", "r²SCAN single point with exchange couplings (14 atoms, 80 k-points, spin-polarised): 4.9 min on 32 vCPUs (Intel Xeon).", "UppASD, classical Heisenberg Monte Carlo temperature scan with the model's ground state (2 spins and 52 couplings per cell, supercells of some thousands of spins): 21 s on 16 vCPUs (Intel Xeon).", "Together these used 2.8 vCPU-hours."]}}